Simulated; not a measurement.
{"formula": "K2MnCl6", "space_group": "Fm-3m", "property": "effective masses", "method": {"name": "r²SCAN+U without spin–orbit coupling or phonons, as the bare bands' conductivity masses, averaged over each edge's carriers at 300 K", "program": "The DFT code and BoltzTraP2 26.3.1", "known_error": "We have no test on magnets, whose masses depend strongly on the functional and the U."}, "notes": ["The distance to the next band is the least at one k-point, among the states within 0.1 eV of the edge.", "The masses are averaged over magnetic domains.", "The moments are held in their order, which a real crystal may have lost at 300 K. Another order, even of nearly the same energy, can halve or double a heavy mass.", "These masses can depend strongly on the U, and with the same U two codes differed by a quarter in one of our tests. Real carriers in such a crystal may hop as small polarons, which are left out.", "The remaining notes are on the crystal's structure and ground state.", "In our tests on five chlorides and bromides, the gap in r²SCAN with a U was up to 1.5 eV too narrow.", "r²SCAN+U can choose the wrong magnetic order, or give one to a crystal that really has none."], "caution": "Some of these results are doubtful; see the notes after them.", "structure": {"cell": {"a": 9.711}, "sites": [["K", "8c", 0.25, 0.25, 0.25], ["Mn", "4a", 0, 0, 0], ["Cl", "24e", 0.2359, 0, 0]], "relaxed_in": "r²SCAN+U (U = 1.7 eV on Mn)", "starting_structure": "a measured one from the Crystallography Open Database"}, "values": {"electron_mass_mₑ": 1.3, "electron_density_of_states_mass_mₑ": 1.3, "effective_density_of_conduction_states_at_300_K_per_cm3": 3.8e+19, "distance_to_the_next_conduction_band_of_its_spin_eV": 0.3, "hole_mass_mₑ": 1.9, "hole_density_of_states_mass_mₑ": 7.2, "effective_density_of_valence_states_at_300_K_per_cm3": 4.8e+20, "distance_to_the_next_valence_band_of_its_spin_eV": 0.0}, "ground_state": {"method": "r²SCAN+U", "program": "dft", "energy_above_hull_meV_per_atom": 0, "magnetic_order": "antiferromagnetic"}, "notes_on_the_results": {"notes": ["Three bands of one spin meet at the valence top.", "The gap of these bands, 1.09 eV, is well under HSE06's, 2.00, but HSE06 can overstate the gaps of such compounds, so either may be the nearer.", "The magnetic cell is twice as large as the crystal's primitive cell. That folds the bands, so the next band can be the same one, brought from another wavevector."]}, "run_times": {"this_property": ["r²SCAN+U single point with band energies, 7 runs (18 atoms, 108 k-points, spin-polarised): from 9 s (bands at 1 k-point) to 57 s (bands at 320 k-points) on 16 vCPUs, summing to 3.7 min.", "BoltzTraP2, band interpolation and Boltzmann transport (18 atoms, 18 bands, 410 irreducible k-points): 12 s on 4 vCPUs (AMD EPYC).", "Together these used 60 vCPU-minutes."]}}